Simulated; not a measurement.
{"formula": "InAlP2", "space_group": "P-4m2", "property": "a dopant's or impurity's charge states, levels and formation energy", "of": {"defect": "La on Al's site"}, "series": ["Guests on Al's site in InAlP2 (P-4m2)", "La on Al's site in different crystals"], "results": {"r²SCAN": {"method": {"name": "r²SCAN supercell at one k-point, searched from several starting structures in PBEsol, corrected for its size, and set against HSE06's band edges, with the energies of the states that are stable or nearly so from a larger supercell of 96 atoms", "program": "VASP 6.6.1 for the supercells and the alignment of the band edges, and our DFT code for the host's permittivities, gap in HSE06 and competing phases, with our own scripts for the search, the relaxations and the size correction", "known_error": "As it's run here, against 16 measured levels of s and p elements on a site (12 in Si or Ge), this method was 0.09 eV off on average, or 7% of the gap (34% at worst), where guessing mid-gap is 31% off. That passed our mark. It gave no value for 2 more. The tests of the method as it's run here weren't blind: the calculation, and our rules for which values count, were refined after results on those cases had been seen, though nothing was fitted to them. Formation energies were checked only for 8 interstitial 3d metals in Si, and were 0.43 eV (16%) from measured ones on average, and mostly too low.", "formation_energies": "They are VASP's, all raised by 0.04 eV, which is our DFT code's difference from it on single points at a charge of 0, each with its own elements. That is because VASP's PAW files here are lighter."}, "values": {"host_band_gap_in_HSE06_eV": 2.27, "stable_charges": [0], "transition_levels": [], "formation_energy_with_fermi_level_at_valence_band_top_eV": {"+2": 2.89, "+1": 2.2, "0": 2.09}, "formation_energy_with_fermi_level_in_mid_gap_eV": 2.09, "growth_for_these_energies": {"favours_the_defect": "most", "chemical_potentials_from_elements_at_0_K_eV": {"La": -2.87, "Al": -0.74}, "in_equilibrium_with": ["the phases into which the crystal would decompose, in its place", "solid AlP from the Materials Project", "solid LaP from the Materials Project"]}}, "bader_charges": {"method": "Bader's partition of r²SCAN's density in our DFT code, on VASP's structures and spins, in units of e. They are usually much smaller than formal charges.", "by_the_cell's_charge": {"0": {"guest": 1.71, "atom_that_it_replaces": 2.2, "nearest_neighbours": [{"element": "P", "count": 4, "mean_charge": -1.48, "in_the_perfect_crystal": -1.59}]}}}, "second_code": {"method": "Our DFT code repeated the stable states in r²SCAN as single points on VASP's structures and spins, with its own PAW files and its own energies of the elements. It then searched each for a lower electronic state, with the spin free and the atoms held. The structures, the band edges, any change in a larger supercell and any hydrogen-like estimate are taken from the first calculation, so those aren't checked.", "formation_energy_from_the_elements_in_mid_gap": {"VASP_eV": -0.08, "dft_eV": -0.04}, "search_by_charge": {"0": "It found no state more than 0.05 eV lower."}}}, "HSE06": {"method": {"name": "HSE06 supercell at one k-point, with the atoms relaxed from where r²SCAN left them after a search in PBEsol, and corrected for its size, with r²SCAN's changes of energy in a larger supercell of 96 atoms", "program": "Our DFT code, after the semilocal runs in VASP 6.6.1, with our own scripts for the search, the relaxations and the size correction", "known_error": "As it's run here, against 18 measured levels of s and p elements on a site (13 in Si or Ge), this method was 0.08 eV off on average, or 9% of the gap (36% at worst), and mostly too high, where guessing mid-gap is 32% off. That passed our mark. The tests of the method as it's run here weren't blind: the calculation, and our rules for which values count, were refined after results on those cases had been seen, though nothing was fitted to them."}, "values": {"host_band_gap_eV": 2.27, "stable_charges": [0], "transition_levels": []}}, "DD-RSH-CAM": {"method": {"name": "DD-RSH-CAM supercell at one k-point, with the atoms relaxed from where r²SCAN left them after a search in PBEsol, and corrected for its size, with r²SCAN's changes of energy in a larger supercell of 96 atoms", "program": "Our DFT code, after the semilocal runs in VASP 6.6.1, with our own scripts for the search, the relaxations and the size correction", "known_error": "As it's run here, against 16 measured levels of s and p elements on a site (13 in Si or Ge), this method was 0.10 eV off on average, or 10% of the gap (42% at worst), and mostly too high, where guessing mid-gap is 31% off. That passed our mark. It gave no value for 2 more. The tests of the method as it's run here weren't blind: the calculation, and our rules for which values count, were refined after results on those cases had been seen, though nothing was fitted to them."}, "values": {"host_band_gap_eV": 2.38, "stable_charges": [0], "transition_levels": []}}}, "agreement": "The functionals r²SCAN, HSE06 and DD-RSH-CAM agree that this defect stays neutral, with no donor or acceptor level. These results aren't independent: the hybrids start from r²SCAN's structures and spins, or from each other's, and try no other charge, and r²SCAN takes HSE06's band edges.", "formation_energy_from_the_elements_in_mid_gap": {"about": "The guest comes from its element at 0 K, and any atom that it replaces returns to its own, so no compound limits their chemical potentials. The Fermi level is in the middle of HSE06's gap, and each method has its own lowest charge there. The elements have r²SCAN's structures and magnetic orders in each method, but for weak moments and moves worth under 0.05 eV, and any change that r²SCAN found in a larger supercell is added in each. Unless it's noted otherwise, the r²SCAN and rev-vdW-DF2 values are VASP's, shifted by our DFT code's difference from it on single points in r²SCAN. The HSE06 value comes from the same code and supercells as its levels, with no dispersion forces. The rev-vdW-DF2 value comes from single points in VASP on r²SCAN's structures and spins, at each charge within 0.5 eV of the lowest in r²SCAN. HSE06's and rev-vdW-DF2's formation energies haven't been checked against measurements. HSE06's value rests on elemental La, and a hybrid is poorly suited to a metal with partly filled d bands.", "r²SCAN": {"program": "VASP, shifted towards our DFT code", "charge": 0, "energy_eV": -0.04}, "HSE06": {"program": "our DFT code", "charge": 0, "energy_eV": -0.05, "by_charge_with_fermi_level_at_valence_band_top_eV": {"0": -0.05}}, "rev-vdW-DF2": {"program": "VASP, shifted towards our DFT code", "charge": 0, "energy_eV": 0.33}, "agreement": {"on_the_sign": "too near zero to tell", "spread_eV": 0.38, "spread_as_percent_of_the_mean_size": 271}}, "explaining_quantities": {"about": "These are for the first supercell, and the charges that came out stable, except those whose energy is only an estimate. Each functional relaxes from the last one's structure, and stops once it's predicted to gain under 8 meV more (16 in r²SCAN, after its first step), so distances may be a few hundredths of an Å off its own minimum, or still the last one's. One k-point can split bonds that should be equal, by as much as 6% for a soft centre in a narrow gap, and so a splitting of that size doesn't show a real distortion. A guest's move off its site may be false too. Orbitals are Kohn–Sham ones at the supercell's one k-point, which misses the band edges, and count from that functional's own valence-band top with no correction for the cell's charge, so they aren't transition levels. The nearest atoms needn't all be bonded.", "host_band_edges_on_r²SCAN's_structure_with_the_mean_potentials_aligned": {"r²SCAN": {"valence_band_top_eV": 0.0, "conduction_band_bottom_eV": 1.92}, "HSE06": {"valence_band_top_eV": -0.27, "conduction_band_bottom_eV": 2.0}}, "host_static_permittivity_in_r²SCAN_principal_values": [10.9, 10.9, 11.0], "r²SCAN": {"moments_and_shares": "within VASP's atomic spheres", "nearest_atoms_of_the_replaced_atom_Å": {"P": [2.39, 2.39, 2.39, 2.39]}, "by_charge": {"0": {"nearest_atoms_Å": {"P": [2.79, 2.8, 2.8, 2.8]}, "guest_off_its_site_Å": 0.04, "largest_move_of_a_host_atom_Å": 0.44, "the_cell's_moment_μB": 0, "highest_filled_orbital": {"eV": -0.26, "percent_on_the_guest": 9}, "lowest_empty_orbital": {"eV": 2.17, "percent_on_the_guest": 10}}}}, "HSE06": {"moments_and_shares": "Hirshfeld's and Voronoi's, in our DFT code", "nearest_atoms_of_the_replaced_atom_Å": {"P": [2.39, 2.39, 2.39, 2.39]}, "by_charge": {"0": {"nearest_atoms_Å": {"P": [2.77, 2.77, 2.78, 2.78]}, "guest_off_its_site_Å": 0.03, "largest_move_of_a_host_atom_Å": 0.41, "the_cell's_moment_μB": 0, "highest_filled_orbital": {"eV": -0.32, "percent_on_the_guest": 5}, "lowest_empty_orbital": {"eV": 2.57, "percent_on_the_guest": 3}}}}, "DD-RSH-CAM": {"moments_and_shares": "Hirshfeld's and Voronoi's, in our DFT code", "nearest_atoms_of_the_replaced_atom_Å": {"P": [2.39, 2.39, 2.39, 2.39]}, "by_charge": {"0": {"nearest_atoms_Å": {"P": [2.77, 2.77, 2.78, 2.79]}, "guest_off_its_site_Å": 0.03, "largest_move_of_a_host_atom_Å": 0.42, "the_cell's_moment_μB": 0, "highest_filled_orbital": {"eV": -0.32, "percent_on_the_guest": 5}, "lowest_empty_orbital": {"eV": 2.69, "percent_on_the_guest": 2}}}}}, "structure": {"host": {"relaxed_in": "r²SCAN", "relaxed_by": "our DFT code", "cell": {"a": 4.016, "c": 5.694}, "sites": [["In", "1a", 0, 0, 0], ["Al", "1c", 0.5, 0.5, 0.5], ["P", "2g", 0, 0.5, 0.2724]], "starting_structure": "a calculated one, made by putting other elements into a structure from the Materials Project or the Crystallography Open Database and relaxing it with the learned potential PET-OMat"}, "defect_in_r²SCAN": {"supercell_vectors_Å": [[-4.016, -8.033, -5.694], [4.016, -8.033, 5.694], [-8.033, 4.016, 5.694]], "the_16_nearest_atoms_from_the_guest_by_charge_Å": {"0": [["P", 0.01, -2.32, 1.55], ["P", 0.01, 2.35, 1.52], ["P", -2.35, 0.03, -1.52], ["P", 2.36, 0.05, -1.51], ["Al", 0.03, -4.05, 0.02], ["In", 2.05, -2.01, -2.91], ["Al", -0.03, 4.11, 0.01], ["In", -2.06, -2.02, 2.93], ["In", 2.08, -2.02, 2.91], ["In", -2.08, -2.02, -2.92], ["Al", 4.13, 0.06, 0.01], ["In", -2.06, 2.1, 2.91], ["Al", -4.14, 0.02, -0.05], ["In", -2.07, 2.07, -2.93], ["In", 2.05, 2.1, -2.92], ["In", 2.07, 2.11, 2.92]]}}}, "notes": {"on all the methods": ["Charges from +2 to −2 were calculated, in a supercell of 48 atoms whose images lie 10.6 Å apart. There, at one mean-value k-point, away from Γ, VASP relaxed 38 defect structures with PBEsol, and then, with r²SCAN, the best at each charge that the defect held. A relaxation stops, often at its first step in the second functional, once it is predicted to gain under 4 meV more in the first or 8 meV in the second (16 after its first step), and that gain is counted. One that runs out of steps may have up to 50 meV left. The size correction (after Kumagai and Oba) uses a static permittivity of 10.9 to 11.0 by axis. Of the structures in PBEsol, 16 began from random distortions, at charges of +1 and 0. Where PBEsol left other forms near the best there, the lowest few were relaxed in r²SCAN too. Last, four in PBEsol began from the best structure of a nearby charge. That stage, with its finds carried to nearby charges, lowered the first supercell's own state by 0.16 eV at +1.", "An electron that might trap itself beside it wasn't sought.", "Only the nearest neighbours are listed, so longer bonds may be left out.", "Every value leaves out spin–orbit coupling, which in r²SCAN narrows the host's gap by 0.05 eV (3%).", "The host was relaxed with its symmetry kept. On a coarser k-mesh that both codes took, VASP's gap with the supercell's PAW files differs from our DFT code's in HSE06 by +0.003 eV (+0.1%), and in DD-RSH-CAM by +0.011 eV (+0.5%).", "DD-RSH-CAM's share of exact exchange comes from the electronic permittivity in r²SCAN, and wasn't made self-consistent. Fitted to the screening in the random-phase approximation on r²SCAN's bands, its inverse range is 1.22 Å⁻¹.", "The search can still miss a lower structure. In 91 settled defects of a random sample, twelve further random starting structures at each charge that they held lowered the least energy at some Fermi level by over 0.1 eV in 11, in r²SCAN's first supercell. The median of those falls was 0.4 eV (17% of the gap), and the largest 1.9 eV. Counting unstable charges too, 27 of 424 states fell by over 0.1 eV. This record's values include no such further random structures.", "At a charge of +1, the stage with random starts replaced the search's earlier state, for a gain of under 0.5 eV. That earlier state didn't go on to any larger supercell or hybrid, where it could be the lower. ", "To scale any error here, 0.1 eV is 4.4% of this crystal's gap in HSE06. The tests and other runs of ours that the methods' notes cite mostly used earlier builds of the programs."], "on r²SCAN": ["Aligned by the mean electrostatic potential, HSE06's valence-band top lies 0.27 eV below r²SCAN's, and its conduction-band bottom 0.08 eV above r²SCAN's, whose gap is 1.92 eV with the supercell's settings. Unless it is said below, a deep level stays put while those edges move, so its depth changes by that edge's shift.", "With r²SCAN, VASP also relaxed the states that are stable or nearly so in a larger supercell, of 96 atoms whose images lie 13.9 Å apart, and corrected them likewise. That changed their energies by +0.06 eV at 0. One more state was run in that cell, but at a charge of +1, a carrier that was held in the first cell didn't stay localised there by our test, which can be too strict, so its energy is less sure. The results include those changes, while the structures are the first cell's. Any other charge takes the change of the nearest one that was repeated. Counting from the valence-band top, the first cell alone gave no level in the gap.", "The defect is neutral at every Fermi level, with no level in the gap. No positive state was found to be stable in the gap (though the crossing (+1/0) lies only 0.11 eV inside the valence band).", "At a charge of 0, it has 4 P at 2.80 Å, where Al had 4 P at 2.39 Å.", "At a charge of +2 it or the atoms near it can rearrange, but the best such structure that was found misses being stable by 0.80 eV where it comes nearest: it has 4 P at 2.78 to 2.90 Å, where Al had 4 P at 2.39 Å, and lies 0.7 Å off the site.", "These energies put the crystal 14 meV per atom above its competing phases of other formulas, which is within the functional's error, so it is taken as level with them, which narrows the chemical potentials' range or fixes them.", "Where La has a partly filled d or f shell, its levels are less sure, since r²SCAN misplaces such a shell.", "The supercell's shape and volume were held, and the strain around this La reaches its images, so the formation energies may be too high or too low.", "The chemical potentials rest on energies at 0 K in r²SCAN, by our DFT code, of the elements, the host and any competing phases, each relaxed within its symmetry and searched for lower magnetic states in small cells. Those phases were picked from lists of known and predicted crystals by earlier calculations and learned potentials' estimates, so one may have been missed. Unmeasured cells that seem to be only the host with a little of the guest weren't counted.", "The formation energy depends only on the difference between the two chemical potentials, and other pairs may give the same."], "on HSE06": ["Our DFT code then relaxed the perfect cell and three of the defect's structures in HSE06, on the same lattice. The perfect cell's atoms hardly moved. The valence-band top and the gap of 2.27 eV are HSE06's by our DFT code for the crystal's own cell, whose atoms were relaxed likewise, but on a k-mesh and with its symmetry kept. That hardly changed the gap.", "At each structure's end our DFT code searched for a lower electronic state, with the net spin free. The atoms were held in that search, so it can miss a state that is lower only once they have moved. For the states that count it found none more than 0.03 eV lower.", "With r²SCAN, VASP also relaxed the states that are stable or nearly so in a larger supercell, of 96 atoms whose images lie 13.9 Å apart, and corrected them likewise. That changed their energies by +0.06 eV at 0. One more state was run in that cell, but at a charge of +1, a carrier that was held in the first cell didn't stay localised there by our test, which can be too strict, so its energy is less sure. HSE06 wasn't run in that cell, and its energies at those charges are given the same changes. Any other charge takes the change of the nearest one that was repeated.", "The defect is neutral at every Fermi level, with no level found in the gap. No positive state was found to be stable in the gap (though the crossing (+1/0) lies only 0.20 eV inside the valence band). No negative state was found to be stable in the gap.", "Counting from the valence-band top, the study from r²SCAN's energies, in the same gap, has no level in the gap.", "At a charge of 0, it has 4 P at 2.77 Å, where Al had 4 P at 2.39 Å.", "At a charge of +2 it can rearrange, but the best such structure that was found misses being stable by 0.66 eV where it comes nearest: it has 4 P at 2.77 to 2.85 Å, where Al had 4 P at 2.39 Å, and lies 0.7 Å off the site.", "The defect's own relaxation in HSE06 gained 0.01 eV at +2, 0.11 eV at +1 and 0.01 eV at 0.", "Where La has a partly filled d or f shell, its levels are less sure, since its starting structures and spins come from semilocal functionals, and a hybrid too can misplace such a shell."], "on DD-RSH-CAM": ["Our DFT code then relaxed the perfect cell and three of the defect's structures in DD-RSH-CAM, on the same lattice. The perfect cell's atoms moved by up to 0.01 Å, which gained 0.00 eV, and the defect's structures were given the same moves beforehand. The valence-band top and the gap of 2.38 eV are DD-RSH-CAM's by our DFT code for the crystal's own cell, whose atoms were relaxed likewise, but on a k-mesh and with its symmetry kept. That hardly changed the gap. DD-RSH-CAM's share of exact exchange falls from 100% at short range to 12% at long range, which is the inverse of the crystal's electronic permittivity, and is half way between at 0.4 Å.", "At each structure's end our DFT code searched for a lower electronic state, with the net spin free. The atoms were held in that search, so it can miss a state that is lower only once they have moved. For the states that count it found none more than 0.03 eV lower.", "With r²SCAN, VASP also relaxed the states that are stable or nearly so in a larger supercell, of 96 atoms whose images lie 13.9 Å apart, and corrected them likewise. That changed their energies by +0.06 eV at 0. One more state was run in that cell, but at a charge of +1, a carrier that was held in the first cell didn't stay localised there by our test, which can be too strict, so its energy is less sure. DD-RSH-CAM wasn't run in that cell, and its energies at those charges are given the same changes. Any other charge takes the change of the nearest one that was repeated.", "The defect is neutral at every Fermi level, with no level found in the gap. No positive state was found to be stable in the gap (though the crossing (+1/0) lies only 0.10 eV inside the valence band). No negative state was found to be stable in the gap.", "Counting from the valence-band top, the study from r²SCAN's energies, in HSE06's gap of 2.3 eV, has no level in the gap.", "At a charge of 0, it has 4 P at 2.78 Å, where Al had 4 P at 2.39 Å.", "At a charge of +2 it can rearrange, but the best such structure that was found misses being stable by 0.45 eV where it comes nearest: it has 4 P at 2.78 to 2.85 Å, where Al had 4 P at 2.39 Å, and lies 0.7 Å off the site.", "The defect's own relaxation in DD-RSH-CAM gained 0.01 eV at +2, 0.11 eV at +1 and 0.01 eV at 0.", "Where La has a partly filled d or f shell, its levels are less sure, since its starting structures and spins come from semilocal functionals, and a hybrid too can misplace such a shell."]}, "run_times": ["HSE06 single point, with a search for lower states, in our DFT code (48 atoms): 66 s on 8 vCPUs (AMD EPYC).", "HSE06 relaxation, with a search for lower states, in our DFT code, 5 runs (48 atoms): 31 to 385 s each on 8 vCPUs (AMD EPYC, Intel Xeon).", "HSE06 band edges of the host in our DFT code (4 atoms): 3 s on 16 vCPUs (AMD EPYC).", "HSE06 relaxation of the host's own cell in our DFT code (4 atoms): 10 s on 8 vCPUs (Intel Xeon).", "HSE06 band edges of the host in our DFT code (4 atoms): 5 s on 8 vCPUs (AMD EPYC).", "DD-RSH-CAM single point, with a search for lower states, in our DFT code (48 atoms): 85 s on 8 vCPUs (AMD EPYC).", "DD-RSH-CAM relaxation, with a search for lower states, in our DFT code, 5 runs (48 atoms): 56 to 442 s each on 8 vCPUs (AMD EPYC, Intel Xeon).", "DD-RSH-CAM band edges of the host in our DFT code (4 atoms): 5 s on 16 vCPUs (AMD EPYC).", "DD-RSH-CAM relaxation of the host's own cell in our DFT code (4 atoms): 28 s on 8 vCPUs (Intel Xeon).", "DD-RSH-CAM band edges of the host in our DFT code (4 atoms): 12 s on 8 vCPUs (Intel Xeon).", "HSE06 single point of a reference in our DFT code, 2 runs (1 to 4 atoms): 11 to 62 s each on 8 vCPUs (AMD EPYC).", "r²SCAN single point, with a search for lower states, in our DFT code, 2 runs (48 atoms): 34 to 45 s each on 8 vCPUs (Intel Xeon).", "r²SCAN single point of a reference in our DFT code, 2 runs (1 to 4 atoms): 7 to 9 s each on 8 vCPUs (Intel Xeon)."]}